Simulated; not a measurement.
{"formula": "La4MgIr", "space_group": "F-43m", "property": "surface energy and work function", "of": {"face": "(1 0 0)", "terminations": ["half a plane of Mg, with La at 0.26 Å beneath it as cut", "half a plane of Mg, with 2 Ir at 0.91 Å beneath it as cut"]}, "method": {"name": "r²SCAN on a slab", "program": "dft", "known_error": "In our r²SCAN tests, work functions were 0.2 eV too low on average and up to 0.7 (37 faces of 16 crystals), and five elements' mean surface energies within 21% of measurement; compounds' are untested."}, "notes": ["The surface stress is rough: in our test on one face of a metal, it went from 0.8 to 1.9 N/m with the mesh and the thickness.", "The cut leaves half of one plane on each side, and a face that ends in a whole plane can have very different values.", "The cut breaks 17.3 La–La (3.65 to 3.88 Å), 10.6 La–Mg (3.52 to 3.72 Å), 5.8 La–Ir (2.95 to 3.65 Å) and 1.9 Mg–Mg (3.17 Å) bonds per nm², for the two new faces together.", "The slab's two sides differ, so its energy and stress are their means, and any pair of numbers is in the order of the terminations.", "The slab is bare and stoichiometric. A learned potential (PET-OMat) chose its cut and starting positions, from which r²SCAN relaxed it, with its middle held. A reconstruction may have been missed, and no other thickness was tried.", "The values leave out spin–orbit coupling."], "structure": {"cell": {"a": 14.417}, "sites": [["La", "16e", 0.0949, 0.0949, 0.0949], ["La", "24f", 0.3098, 0, 0], ["La", "24g", 0.5615, 0.25, 0.25], ["Mg", "16e", 0.3278, 0.3278, 0.3278], ["Ir", "16e", 0.891, 0.891, 0.891]], "relaxed_in": "r²SCAN", "starting_structure": "a calculated one from the Materials Project", "slab": {"atoms": 96, "thickness_A": 14.4, "surface_cell": {"a": 10.19, "b": 20.39, "gamma": 90.0}}}, "values": {"mean_surface_energy_J_per_m2": 0.92, "work_function_eV": [2.96, 3.23], "mean_tensile_surface_stress_averaged_over_directions_N_per_m": 0.4, "outer_atoms_move_out_from_slab_middle_A": [{"Mg": -0.19}, {"Mg": -0.21}]}, "ground_state": {"method": "r²SCAN", "program": "dft", "energy_above_hull_meV_per_atom": 0, "magnetic_order": "none"}, "notes_on_the_results": {"notes": ["Another cut of this face gives 0.89 J/m², as the mean of its two sides."]}, "run_times": {"this_property": ["The learned potential PET-OMat, first guess at the structure, which DFT may not use (24 atoms): 10 s on 4 vCPUs (AMD EPYC).", "The learned potential PET-OMat, screening and relaxations of candidate slabs, 3 runs (at most 112 atoms): from 38 s (1 face) to 2.1 min (8 faces) on 16 vCPUs, summing to 4.1 min.", "r²SCAN relaxation in a fixed cell, 4 runs (cell with vacuum): from 2.7 min (48 atoms, 16 k-points, 6 steps) to 9.5 min (72 atoms, 12 k-points, 8 steps) on 16 vCPUs (Intel Xeon), summing to 22 min.", "r²SCAN single point, 8 runs: from 1.7 min (48 atoms, 36 k-points, cell with vacuum) to 9.1 min (96 atoms, 18 k-points, cell with vacuum) on 16 vCPUs, summing to 43 min.", "r²SCAN relaxation in a fixed cell, unfinished (96 atoms, 12 k-points, cell with vacuum): 6.3 h on 16 vCPUs (Intel Xeon).", "Together these used 118 vCPU-hours.", "These runs were for 5 cuts of its faces together."]}}